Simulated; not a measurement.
{"formula": "Ba6PS4", "space_group": "Cmcm", "property": "magnetic ground state among collinear orders", "method": {"name": "r²SCAN+rVV10", "program": "dft", "known_error": "On metals with no moment on V to Ni or in an f shell in our tests, it told rightly whether a magnet has a net moment or is an antiferromagnet in 4 of 7, gave moments to 7 of 18 that have no magnetic order, and made weak magnets' moments several times too large. Its competing phases and elements may have used any of our builds. Put on one zero, their energies agreed within 0.13 meV per atom in nine of ten, but about one magnetic run in fifty ended in another state."}, "notes": ["The moments are spins alone, and a site's is that within a sphere whose radius is about 0.4 of its atom's shortest bond.", "A label such as Ba2 counts that element's sites, in the structure's order.", "The polarisation is averaged over about 0.1 eV.", "r²SCAN+rVV10 can give a metal moments that are too large, or that the real one lacks, and can choose the wrong order."], "caution": "Some of these results are doubtful; see the notes after them.", "structure": {"cell": {"a": 4.518, "b": 14.787, "c": 22.697}, "sites": [["Ba", "4a", 0, 0, 0], ["Ba", "4c", 0, 0.1835, 0.25], ["Ba", "8f", 0, 0.2751, 0.5852], ["Ba", "8f", 0, 0.4499, 0.1678], ["P", "4c", 0, 0.842, 0.25], ["S", "8f", 0, 0.091, 0.1253], ["S", "8f", 0, 0.3615, 0.0424]], "relaxed_in": "r²SCAN+rVV10", "starting_structure": "a calculated one from the Alexandria database"}, "values": {"magnetic_order": "ferromagnetic", "kind_of_order_is_decided_in_this_method": false, "net_moment_μB_per_formula_unit": 0.92, "magnetisation_T": 0.028, "site_moments_μB": {"Ba2": 0.07, "Ba4": 0.04}, "spin_polarisation_at_fermi_level_percent": 37, "list_of_orders": [{"order": "parallel spins", "energy_meV_per_magnetic_atom": 0}, {"order": "no moments", "energy_meV_per_magnetic_atom": 51}]}, "ground_state": {"method": "r²SCAN+rVV10", "program": "dft", "energy_above_hull_meV_per_atom": 46}, "notes_on_the_results": {"notes": ["By their coarse meshes of k-points, the list's energies can be several meV off.", "The magnetic order is undecided, since a rougher run with opposed spins, which are slight within the atomic spheres, ended near or below parallel spins and wasn't followed up. The values are for the lowest of the other states.", "No state is clearly lower than this one, of those found from eight collinear starts. The list's distances and energies, per magnetic atom, are from rougher runs with fewer k-points, on the structure relaxed from parallel spins. With the two compared states relaxed and with the full k-points, the best other state lies 28 meV per magnetic atom higher. Most of the moment lies outside the spheres of the atoms that count as magnetic, so these energies aren't couplings between those atoms' spins. One rougher run, whose opposed spins are slight within the atomic spheres, ended 0.1 meV per magnetic atom above parallel spins, and isn't counted among the other states. So parallel spins may lead by less or not at all. The atoms that count as magnetic here are half of the Ba.", "The ground state's Fermi level lies about 0.3 eV above a gap of about 1.0 eV, with 2 electrons between them for every 22 atoms. It isn't a half-metal: the minority spin has a gap of 1.19 eV, but the Fermi level lies 0.15 eV above it."]}}